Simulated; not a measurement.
{"formula": "KVO3", "space_group": "Pbcm", "property": "Bader charges", "method": {"name": "r²SCAN, with Bader's analysis of the density", "program": "our DFT code", "known_error": "In our tests on over 100 crystals, our DFT code's and VASP's mean charges of an element differed by 0.01 e in the median, and by about 0.3 e at most, in perchlorates, where our DFT code's match a calculation with all the electrons."}, "notes": ["Sites are numbered by element in the order of the structure's list, and are given only where an element's atoms differ by 0.05 e or more.", "A Bader charge is not an oxidation state: in a salt it's usually smaller, and in an alloy it also counts how the atoms share the space.", "Our own script averages the atoms' charges, and gives any maximum of the density on a bond between two like atoms of a non-metal or metalloid to those atoms.", "The remaining notes are on the crystal's structure and ground state.", "In a chromate or an alkali metal's vanadate, the gap in r²SCAN can be too wide, as four were by 15 to 23% in our tests."], "values": {"mean_charges_e": {"K": 0.88, "V": 2.24, "O": -1.04}, "charges_of_unlike_sites_e": {"O1": -1.15, "O2": -1.01, "O3": -0.96}, "mean_basin_volumes_Å3": {"K": 19.2, "V": 7.6, "O": 17.2}}, "structure": {"cell": {"a": 5.189, "b": 10.683, "c": 5.653}, "sites": [["K", "4d", 0.0616, 0.1041, 0.25], ["V", "4d", 0.4761, 0.8396, 0.25], ["O", "4c", 0.4126, 0.25, 0], ["O", "4d", 0.1594, 0.851, 0.25], ["O", "4d", 0.3932, 0.4787, 0.25]], "relaxed_in": "r²SCAN", "starting_structure": "a measured one from the Crystallography Open Database"}, "ground_state": {"method": "r²SCAN", "program": "our DFT code", "energy_above_hull_meV_per_atom": 0, "magnetic_order": "none"}, "run_times": {"this_property": ["Our DFT code, r²SCAN single point with Bader charges (20 atoms, 144 k-points): 27 s on 4 vCPUs (AMD EPYC)."]}}